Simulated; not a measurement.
{"formula": "Y2Cr2C3", "space_group": "C2/m", "property": "plasma frequency and Fermi velocity", "method": {"name": "r²SCAN", "program": "The DFT code and BoltzTraP2 26.3.1", "known_error": "In our tests on 28 metals, its plasma frequencies missed the measured ones by 13% in the median and were mostly too high, most of all in the magnets Fe and FeSn, at 1.7 and 2.6 times the measured."}, "notes": ["BoltzTraP2 interpolated the bands from 808 irreducible k-points. The sums over the Fermi surface are at 300 K, without spin–orbit coupling. The plasma frequency is Drude's, unscreened. All electrons are taken to have one mean free path λ, which isn't calculated. Correlations that make electrons heavier are left out.", "These are the figures of the magnetic order that is given, and can change much with that order.", "The remaining notes are on the crystal's structure and ground state.", "r²SCAN can give a metal moments that are too large, or that the real one lacks, and can choose the wrong order."], "structure": {"cell": {"a": 10.408, "b": 3.398, "c": 5.547, "beta": 105.75}, "sites": [["Y", "4i", 0.3943, 0, 0.6824], ["Cr", "4i", 0.1562, 0, 0.8906], ["C", "2a", 0, 0, 0], ["C", "4i", 0.2874, 0, 0.2276]], "relaxed_in": "r²SCAN", "starting_structure": "a calculated one from the Materials Project"}, "values": {"plasma_frequency_eV": 2.15, "rms_fermi_velocity_1e5_m_per_s": 2.47, "resistivity_times_mean_free_path_1e-16_ohm_m2": 27.4, "lowest_plasma_frequency_eV": 1.54, "highest_plasma_frequency_eV": 2.95, "resistivity_times_mean_free_path_along_best_axis_1e-16_ohm_m2": 14.8, "resistivity_times_mean_free_path_along_worst_axis_1e-16_ohm_m2": 53.6}, "ground_state": {"method": "r²SCAN", "program": "dft", "energy_above_hull_meV_per_atom": 0, "magnetic_order": "antiferromagnetic"}, "notes_on_the_results": {"notes": ["The plasma frequency is 2.95 eV along b, 1.66 normal to the ab plane and 1.54 along a, with a root mean square of 2.15.", "The resistivity times λ is 14.8 × 10⁻¹⁶ Ω m² along b, 42.3 normal to the ab plane and 53.6 along a, with a harmonic mean of 27.4."]}, "run_times": {"this_property": ["r²SCAN single point with band energies, 6 runs (14 atoms, 512 k-points, spin-polarised): from 46 s (bands at 299 k-points) to 69 s (bands at 404 k-points) on 16 vCPUs (AMD EPYC), summing to 5.9 min.", "BoltzTraP2, band interpolation and Boltzmann transport, 3 runs (14 atoms): from 4 s (12 bands, 112 irreducible k-points) to 5 s (14 bands, 808 irreducible k-points) on 4 vCPUs (Intel Xeon), summing to 13 s.", "Together these used 95 vCPU-minutes."]}}